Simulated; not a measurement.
{"series": "Binding of L, with a charge of −1, to give Zr(IV) with 3 × L, at a net charge of +1", "what_changes": "the ligand L", "about": "These values are gathered from the members' own records, and the series may have further members that aren't given here. A pair of members is compared in the methods that have both. The methods disagree on it if two put it in opposite orders, each by more than any stated margin, and it's otherwise too close to tell if one is within that margin. Signs are counted likewise. A percentage is null where the mean size is within the margin. Agreement between methods doesn't show that they're right.", "quantities": [{"quantity": "log₁₀ K of binding, with 12 outer waters", "methods_and_checks": ["Single points in def2-TZVPD and SMD water, with any CCSD(T) in a local approximation (DLPNO) and near its basis limit, on B3LYP-D4's structures and vibrations of the lowest forms that a learned potential proposed, at 25 °C. Any CCSD(T) has ωB97M-V's outer waters. All methods share their arrangements, which scatter by about 6 kJ/mol a solute, so small differences between members may be chance. Against 553 binding constants that were measured, or follow from measured constants, ωB97M-V's values with 12 outer waters were 2.5 powers of ten off on average (50% of their mean size), with a mean error of +1.8. The other methods' average misses were: PBE0-D3(BJ) 3.3, r²SCAN-D4 2.9, CCSD(T) 2.5 (on 131). Between like-charged cases that differ only in the ion or the ligand, the 2741 changes were off by 67% of their measured mean size, and 92% of the 1754 of a power of ten or more had the right sign. Within one oxidation state, the 2708 changes were off by 67% of their measured mean size, and 92% of the 1736 of a power of ten or more had the right sign. The check of ωB97M-V, whose marks were 2 powers of ten, 50% and 85%, was missed."], "members": [{"member": "chloride, as Cl⁻", "note": "[ZrCl₂(H₂O)₆]²⁺ + Cl⁻ ⇌ [ZrCl₃(H₂O)₄]⁺ + 2 H₂O.", "ωB97M-V": -1.5, "PBE0-D3(BJ)": 0.1, "r²SCAN-D4": -1.2, "CCSD(T)": 1.0}, {"member": "fluoride, as F⁻", "note": "[ZrF₂(H₂O)₆]²⁺ + F⁻ ⇌ [ZrF₃(H₂O)₅]⁺ + H₂O.", "ωB97M-V": 3.0, "PBE0-D3(BJ)": 2.1, "r²SCAN-D4": 2.4, "CCSD(T)": 4.6}], "agreement": {"margin": 0.5, "all methods": {"on_each_member's_sign": {"agree": 1, "disagree": 1}, "on_each_pair's_order": {"agree": 1, "disagree": 0}}, "PBE0-D3(BJ) against ωB97M-V": {"on_each_member's_sign": {"agree": 1, "disagree": 0, "too_close_to_tell": 1}, "on_each_pair's_order": {"agree": 1, "disagree": 0}, "mean_difference": 0.35, "mean_absolute_difference_as_percent_of_the_mean_size": 55.6, "mean_absolute_difference_in_changes_between_members_as_percent_of_their_mean_size": 55.6}, "r²SCAN-D4 against ωB97M-V": {"on_each_member's_sign": {"agree": 2, "disagree": 0}, "on_each_pair's_order": {"agree": 1, "disagree": 0}, "mean_difference": -0.15, "mean_absolute_difference_as_percent_of_the_mean_size": 20.0, "mean_absolute_difference_in_changes_between_members_as_percent_of_their_mean_size": 20.0}, "CCSD(T) against ωB97M-V": {"on_each_member's_sign": {"agree": 1, "disagree": 1}, "on_each_pair's_order": {"agree": 1, "disagree": 0}, "mean_difference": 2.05, "mean_absolute_difference_as_percent_of_the_mean_size": 91.1, "mean_absolute_difference_in_changes_between_members_as_percent_of_their_mean_size": 20.0}}}, {"quantity": "log₁₀ K of binding, with no outer waters", "methods_and_checks": ["Single points in def2-TZVPD and SMD water, with any CCSD(T) in a local approximation (DLPNO) and near its basis limit, on B3LYP-D4's structures and vibrations of the lowest forms that a learned potential proposed, at 25 °C. Each species' form was chosen by ωB97M-V, allowing for outer waters, and so needn't be its lowest without them, or in another method. Against 553 binding constants that were measured, or follow from measured constants, ωB97M-V's values with no outer waters were 9.3 powers of ten off on average (185% of their mean size), with a mean error of +9.3. The other methods' average misses were: PBE0-D3(BJ) 10.0, r²SCAN-D4 10.1, LC-ωPBE-D3(BJ) 10.4, CCSD(T) 9.1 (on 188). Between like-charged cases that differ only in the ion or the ligand, the 2741 changes were off by 121% of their measured mean size, and 93% of the 1754 of a power of ten or more had the right sign. Within one oxidation state, the 2708 changes were off by 120% of their measured mean size, and 93% of the 1736 of a power of ten or more had the right sign. The check of ωB97M-V, whose marks were 2 powers of ten, 50% and 85%, was missed."], "members": [{"member": "chloride, as Cl⁻", "note": "[ZrCl₂(H₂O)₆]²⁺ + Cl⁻ ⇌ [ZrCl₃(H₂O)₄]⁺ + 2 H₂O.", "ωB97M-V": 9.4, "PBE0-D3(BJ)": 11.7, "r²SCAN-D4": 10.5, "LC-ωPBE-D3(BJ)": 11.1, "CCSD(T)": 11.9}, {"member": "fluoride, as F⁻", "note": "[ZrF₂(H₂O)₆]²⁺ + F⁻ ⇌ [ZrF₃(H₂O)₅]⁺ + H₂O.", "ωB97M-V": 21.5, "PBE0-D3(BJ)": 21.7, "r²SCAN-D4": 23.0, "LC-ωPBE-D3(BJ)": 20.7, "CCSD(T)": 23.1}], "agreement": {"margin": 0.5, "all methods": {"on_each_member's_sign": {"agree": 2, "disagree": 0}, "on_each_pair's_order": {"agree": 1, "disagree": 0}}, "PBE0-D3(BJ) against ωB97M-V": {"on_each_member's_sign": {"agree": 2, "disagree": 0}, "on_each_pair's_order": {"agree": 1, "disagree": 0}, "mean_difference": 1.25, "mean_absolute_difference_as_percent_of_the_mean_size": 8.1, "mean_absolute_difference_in_changes_between_members_as_percent_of_their_mean_size": 17.4}, "r²SCAN-D4 against ωB97M-V": {"on_each_member's_sign": {"agree": 2, "disagree": 0}, "on_each_pair's_order": {"agree": 1, "disagree": 0}, "mean_difference": 1.3, "mean_absolute_difference_as_percent_of_the_mean_size": 8.4, "mean_absolute_difference_in_changes_between_members_as_percent_of_their_mean_size": 3.3}, "LC-ωPBE-D3(BJ) against ωB97M-V": {"on_each_member's_sign": {"agree": 2, "disagree": 0}, "on_each_pair's_order": {"agree": 1, "disagree": 0}, "mean_difference": 0.45, "mean_absolute_difference_as_percent_of_the_mean_size": 8.1, "mean_absolute_difference_in_changes_between_members_as_percent_of_their_mean_size": 20.7}, "CCSD(T) against ωB97M-V": {"on_each_member's_sign": {"agree": 2, "disagree": 0}, "on_each_pair's_order": {"agree": 1, "disagree": 0}, "mean_difference": 2.05, "mean_absolute_difference_as_percent_of_the_mean_size": 13.3, "mean_absolute_difference_in_changes_between_members_as_percent_of_their_mean_size": 7.4}}}, {"quantity": "the product's shortest bond from the centre to that ligand, in Å", "methods_and_checks": ["B3LYP-D4 in C-PCM water, with no outer waters. Each species' form was chosen by ωB97M-V, allowing for outer waters, and so needn't be its lowest without them, or in another method."], "members": [{"member": "chloride, as Cl⁻", "note": "In [ZrCl₃(H₂O)₄]⁺.", "B3LYP-D4": 2.445}, {"member": "fluoride, as F⁻", "note": "In [ZrF₃(H₂O)₅]⁺.", "B3LYP-D4": 1.981}]}]}